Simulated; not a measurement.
{"formula": "Li3Ce2PaS6", "space_group": "C2/m", "property": "plasma frequency and Fermi velocity", "method": {"name": "r²SCAN", "program": "The DFT code and BoltzTraP2 26.3.1", "known_error": "In our tests on 28 metals, its plasma frequencies missed the measured ones by 13% in the median and were mostly too high, most of all in the magnets Fe and FeSn, at 1.7 and 2.6 times the measured."}, "notes": ["BoltzTraP2 interpolated the bands from 1739 irreducible k-points. The sums over the Fermi surface are at 300 K, without spin–orbit coupling. The plasma frequency is Drude's, unscreened. All electrons are taken to have one mean free path λ, which isn't calculated. Correlations that make electrons heavier are left out.", "In reality an actinide's 5f bands are much changed by spin–orbit coupling and by correlation, which are left out, so these figures are only a rough guide wherever those bands reach the Fermi level.", "These are the figures of the magnetic order that is given, and can change much with that order.", "Where Ce's 4f states lie at the Fermi level, their correlation can make the real velocity and plasma frequency far lower.", "The remaining notes are on the crystal's structure and ground state.", "Few compounds of Pa have been made, so a missing competing phase is likelier than usual.", "r²SCAN leaves the 4f electron of trivalent Ce at the Fermi level, which can make an insulator a metal. A partly filled 4f shell has several states in r²SCAN, and a calculation can end in one that is up to 0.1 eV per atom above the lowest.", "A partly filled 5f shell has several states in r²SCAN, and a calculation can end in one that is up to 0.1 eV per atom above the lowest, with another gap and another ranking of the magnetic orders.", "r²SCAN puts the filled 5f levels of protactinium too high and the empty ones too low, which can close a gap, and then makes its magnetic order unreliable.", "r²SCAN can give a metal moments that are too large, or that the real one lacks, and can choose the wrong order."], "caution": "The crystal's structure or ground state is in some doubt; see the notes after the results.", "values": {"plasma_frequency_eV": 1.1, "rms_fermi_velocity_1e5_m_per_s": 1.4, "resistivity_times_mean_free_path_1e-16_ohm_m2": 67.5, "lowest_plasma_frequency_eV": 0.92, "highest_plasma_frequency_eV": 1.25, "resistivity_times_mean_free_path_along_best_axis_1e-16_ohm_m2": 55.1, "resistivity_times_mean_free_path_along_worst_axis_1e-16_ohm_m2": 92.7, "spin_polarisation_of_current_percent": 57}, "structure": {"cell": {"a": 7.001, "b": 12.169, "c": 6.641, "beta": 110.39}, "sites": [["Li", "2a", 0, 0, 0], ["Li", "4g", 0, 0.3442, 0], ["Ce", "4h", 0, 0.1686, 0.5], ["Pa", "2d", 0, 0.5, 0.5], ["S", "4i", 0.26, 0, 0.7543], ["S", "8j", 0.2465, 0.3402, 0.7594]], "relaxed_in": "r²SCAN", "starting_structure": "a calculated one from the Alexandria database"}, "ground_state": {"method": "r²SCAN", "program": "dft", "energy_above_hull_meV_per_atom": 64, "magnetic_order": "ferromagnetic", "kind_of_order_is_decided_in_this_method": false}, "notes_on_the_results": {"notes": ["The plasma frequency is 1.25 eV at 10° from [101], 1.09 at 6° from [10−1] and 0.92 along b, with a root mean square of 1.10.", "The resistivity times λ is 55.1 × 10⁻¹⁶ Ω m² along [101], 64.3 at 3° from [10−1] and 92.7 along b, with a harmonic mean of 67.5.", "The mean plasma frequency is 0.97 eV for the majority spin and 0.51 eV for the minority spin, which add in squares. In these sums the two spins have 0.47 and 0.05 states per eV and atom, with root-mean-square velocities of 1.30 and 2.15 × 10⁵ m/s. With one relaxation time, the current's spin polarisation is 57%, in favour of the majority spin.", "The remaining notes are on the crystal's structure and ground state.", "The ground state's moments on protactinium are the spins alone, without the orbital moments that spin–orbit coupling brings. The real moments on protactinium, and their order, may be quite different, or they may vanish.", "The magnetic order is undecided, since the lowest states are too close to rank with confidence."]}, "run_times": {"this_property": ["r²SCAN single point with band energies, 9 runs (12 atoms, 384 k-points, spin-polarised): from 60 s (bands at 94 k-points) to 3.6 min (bands at 320 k-points) on 16 vCPUs, summing to 23 min.", "BoltzTraP2, band interpolation and Boltzmann transport, 4 runs (12 atoms, 13 bands): from 5 s (246 irreducible k-points) to 18 s (1,739 irreducible k-points) on 4 vCPUs (AMD EPYC), summing to 36 s.", "Together these used 6.2 vCPU-hours."]}}